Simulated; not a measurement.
{"formula": "C8H9NO9Zn", "space_group": "P-1", "property": "electric field gradients and quadrupole couplings", "method": {"name": "r²SCAN+rVV10", "program": "dft", "known_error": "In our tests on 74 crystals, 83 quadrupole couplings of various elements lay typically 10% from the measured ones, and within 25% four times in five, though small ones can be far off."}, "notes": ["The gradients are for atoms at rest. Vzz is the tensor's principal value of largest size. A coupling is the size of eQVzz/h, for the isotope's tabulated quadrupole moment Q (Stone, IAEA, INDC(NDS)-0833, 2021). A site's number counts its element's sites in the structure's order.", "Our tests had no ²H, and no ¹⁴N in a molecule. Where water or a CH₃, NH₃ or NH₄ group turns, a measured coupling is an average, and can be far smaller.", "The remaining notes are on the crystal's structure and ground state.", "The gap in r²SCAN+rVV10 is typically 20 to 30% too narrow, by our tests."], "caution": "Some of these results are doubtful; see the notes after them.", "structure": {"cell": {"a": 6.878, "b": 7.21, "c": 10.612, "alpha": 97.47, "beta": 91.79, "gamma": 100.31}, "sites": [["N", "2i", 0.158, 0.139, 0.0931], ["H", "2i", 0.029, 0.4887, 0.3384], ["H", "2i", 0.0942, 0.1369, 0.44], ["H", "2i", 0.135, 0.3389, 0.5263], ["H", "2i", 0.1934, 0.9452, 0.2744], ["H", "2i", 0.1818, 0.513, 0.1004], ["H", "2i", 0.2501, 0.4726, 0.3171], ["H", "2i", 0.2738, 0.005, 0.8679], ["H", "2i", 0.2862, 0.6993, 0.925], ["H", "2i", 0.3509, 0.0999, 0.3542], ["Zn", "2i", 0.2645, 0.7789, 0.4863], ["C", "2i", 0.2239, 0.4448, 0.011], ["C", "2i", 0.2242, 0.2502, 0.993], ["C", "2i", 0.2773, 0.1566, 0.8807], ["C", "2i", 0.2821, 0.547, 0.9125], ["C", "2i", 0.3279, 0.2589, 0.7807], ["C", "2i", 0.3324, 0.4556, 0.797], ["C", "2i", 0.3752, 0.1539, 0.6574], ["C", "2i", 0.3862, 0.5759, 0.693], ["O", "2i", 0.0351, 0.2262, 0.4975], ["O", "2i", 0.055, 0.2035, 0.1732], ["O", "2i", 0.16, 0.5633, 0.3308], ["O", "2i", 0.2055, 0.9809, 0.0917], ["O", "2i", 0.244, 0.9915, 0.3614], ["O", "2i", 0.2475, 0.5754, 0.6107], ["O", "2i", 0.3218, 0.9763, 0.6428], ["O", "2i", 0.4449, 0.3251, 0.2995], ["O", "2i", 0.4646, 0.251, 0.5789]], "relaxed_in": "r²SCAN+rVV10", "starting_structure": "a measured one from the Crystallography Open Database"}, "values": {"sites": {"N": {"Vzz_1e21_V_per_m2": -2.59, "asymmetry": 0.17, "Vzz_axis": "at 59° to its shortest bond (to O)", "isotope": "14N", "quadrupole_coupling_size_MHz": 1.28, "highest_NQR_line_MHz": 1.01}, "H1": {"Vzz_1e21_V_per_m2": 3.71, "asymmetry": 0.11, "isotope": "2H", "quadrupole_coupling_size_MHz": 0.257, "highest_NQR_line_MHz": 0.199}, "H2": {"Vzz_1e21_V_per_m2": 3.38, "asymmetry": 0.15, "isotope": "2H", "quadrupole_coupling_size_MHz": 0.234, "highest_NQR_line_MHz": 0.184}, "H3": {"Vzz_1e21_V_per_m2": 3.69, "asymmetry": 0.12, "isotope": "2H", "quadrupole_coupling_size_MHz": 0.255, "highest_NQR_line_MHz": 0.199}, "H4": {"Vzz_1e21_V_per_m2": 3.88, "asymmetry": 0.1, "isotope": "2H", "quadrupole_coupling_size_MHz": 0.268, "highest_NQR_line_MHz": 0.208}, "H5": {"Vzz_1e21_V_per_m2": 2.76, "asymmetry": 0.05, "isotope": "2H", "quadrupole_coupling_size_MHz": 0.191, "highest_NQR_line_MHz": 0.145}, "H6": {"Vzz_1e21_V_per_m2": 3.51, "asymmetry": 0.11, "isotope": "2H", "quadrupole_coupling_size_MHz": 0.242, "highest_NQR_line_MHz": 0.189}, "H7": {"Vzz_1e21_V_per_m2": 2.89, "asymmetry": 0.04, "isotope": "2H", "quadrupole_coupling_size_MHz": 0.2, "highest_NQR_line_MHz": 0.152}, "H8": {"Vzz_1e21_V_per_m2": 2.85, "asymmetry": 0.07, "isotope": "2H", "quadrupole_coupling_size_MHz": 0.197, "highest_NQR_line_MHz": 0.152}, "H9": {"Vzz_1e21_V_per_m2": 3.28, "asymmetry": 0.12, "isotope": "2H", "quadrupole_coupling_size_MHz": 0.227, "highest_NQR_line_MHz": 0.177}, "Zn": {"Vzz_1e21_V_per_m2": 1.77, "asymmetry": 0.55, "isotope": "67Zn", "quadrupole_coupling_size_MHz": 5.23, "highest_NQR_line_MHz": 1.49}, "C1": {"Vzz_1e21_V_per_m2": 3.5, "asymmetry": 0.27}, "C2": {"Vzz_1e21_V_per_m2": -2.97, "asymmetry": 0.8}, "C3": {"Vzz_1e21_V_per_m2": 3.64, "asymmetry": 0.22}, "C4": {"Vzz_1e21_V_per_m2": 2.74, "asymmetry": 0.16}, "C5": {"Vzz_1e21_V_per_m2": 2.27, "asymmetry": 0.22}, "C6": {"Vzz_1e21_V_per_m2": 3.44, "asymmetry": 0.12}, "C7": {"Vzz_1e21_V_per_m2": 3.65, "asymmetry": 0.29}, "C8": {"Vzz_1e21_V_per_m2": 3.84, "asymmetry": 0.28}, "O1": {"Vzz_1e21_V_per_m2": -14.8, "asymmetry": 0.65, "isotope": "17O", "quadrupole_coupling_size_MHz": 9.14, "highest_NQR_line_MHz": 2.56}, "O2": {"Vzz_1e21_V_per_m2": -22.5, "asymmetry": 0.62, "isotope": "17O", "quadrupole_coupling_size_MHz": 13.9, "highest_NQR_line_MHz": 3.92}, "O3": {"Vzz_1e21_V_per_m2": -13.4, "asymmetry": 0.79, "isotope": "17O", "quadrupole_coupling_size_MHz": 8.3, "highest_NQR_line_MHz": 2.27}, "O4": {"Vzz_1e21_V_per_m2": -21.2, "asymmetry": 0.79, "isotope": "17O", "quadrupole_coupling_size_MHz": 13.1, "highest_NQR_line_MHz": 3.6}, "O5": {"Vzz_1e21_V_per_m2": -13.2, "asymmetry": 0.77, "isotope": "17O", "quadrupole_coupling_size_MHz": 8.18, "highest_NQR_line_MHz": 2.25}, "O6": {"Vzz_1e21_V_per_m2": 10.1, "asymmetry": 0.97, "isotope": "17O", "quadrupole_coupling_size_MHz": 6.28, "highest_NQR_line_MHz": 1.67}, "O7": {"Vzz_1e21_V_per_m2": -12.3, "asymmetry": 0.68, "isotope": "17O", "quadrupole_coupling_size_MHz": 7.62, "highest_NQR_line_MHz": 2.13}, "O8": {"Vzz_1e21_V_per_m2": -12.9, "asymmetry": 0.42, "isotope": "17O", "quadrupole_coupling_size_MHz": 7.99, "highest_NQR_line_MHz": 2.32}, "O9": {"Vzz_1e21_V_per_m2": -13.4, "asymmetry": 0.61, "isotope": "17O", "quadrupole_coupling_size_MHz": 8.27, "highest_NQR_line_MHz": 2.34}}}, "ground_state": {"method": "r²SCAN+rVV10", "program": "dft", "energy_above_hull_meV_per_atom": 247, "magnetic_order": "none"}, "notes_on_the_results": {"notes": ["By Löwdin's projections, N's p orbital along the axis of Vzz holds 1.13 electrons, and the two across it 1.06 each on average. These counts move charge from anions to cations, so they compare only between sites with like neighbours, and to about 0.03 electron. In our tests an imbalance of under 0.2 electron followed the gradient poorly.", "Where the asymmetry is near 1, Vzz's sign and axis say little.", "The remaining notes are on the crystal's structure and ground state.", "Its volume ends 6% smaller than in the measured structure from which it began. The calculation leaves out thermal and zero-point expansion."]}, "run_times": {"this_property": ["r²SCAN+rVV10 single point with electric field gradients (56 atoms, 80 k-points): 32 s on 16 vCPUs (AMD EPYC).", "r²SCAN+rVV10 single point (56 atoms, 80 k-points): 47 s on 16 vCPUs (AMD EPYC).", "Together these used 21 vCPU-minutes."]}}